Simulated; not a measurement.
{"formula": "Rb2GeBr2F4", "space_group": "I4/mmm", "property": "spin–orbit splittings at the band edges", "method": {"name": "r²SCAN with spin–orbit coupling", "program": "dft", "known_error": "In our tests on 11 semiconductors with no atom heavier than tellurium, r²SCAN's split-off energies were typically 5% under the measured ones (in Carrier and Wei, arXiv:cond-mat/0403409), while its gaps are usually too narrow, and its spin splittings have had only one test against measurement (Sakano et al., arXiv:1205.3005)."}, "notes": ["The bands, and so the gap, were made self-consistent with spin–orbit coupling, with no atom moved.", "The crystal has an inversion, which with time reversal keeps every level twofold, so no band's spins are split.", "Coordinates of k are in the reciprocal axes of the conventional cell.", "The remaining notes are on the crystal's structure and ground state.", "The gap of a halide in r²SCAN+rVV10 is typically 25 to 35% too narrow, by our tests."], "structure": {"cell": {"a": 7.005, "c": 8.838}, "sites": [["Rb", "4d", 0, 0.5, 0.25], ["Ge", "2a", 0, 0, 0], ["Br", "4e", 0, 0, 0.2809], ["F", "8i", 0.257, 0, 0]], "relaxed_in": "r²SCAN+rVV10", "starting_structure": "a calculated one, made by putting other elements into a structure from the Materials Project or the Crystallography Open Database and relaxing it with the learned potential PET-OMat"}, "values": {"r²SCAN_gap_without_the_coupling_eV": 4.45, "r²SCAN_gap_with_the_coupling_eV": 4.3, "valence_top_at": "zone-boundary point k = (0, 0, 1)", "conduction_bottom_at": "Γ", "valence_spin_splitting_meV": 0, "valence_spin_splitting_coefficient_α_eV_Å": 0, "conduction_spin_splitting_meV": 0, "conduction_spin_splitting_coefficient_α_eV_Å": 0}, "ground_state": {"method": "r²SCAN+rVV10", "program": "dft", "energy_above_hull_meV_per_atom": 41, "magnetic_order": "none"}, "notes_on_the_results": {"notes": ["Without the coupling, neither edge is a threefold level that lies clear of the other bands, so no split-off energy is given."]}, "run_times": {"this_property": ["r²SCAN single point, 2 runs (9 atoms): 6 s (75 k-points) and 13 s (192 k-points) on 4 vCPUs (Intel Xeon).", "r²SCAN single point with band energies, 3 runs (9 atoms, 75 k-points): from 7 s (bands at 13 k-points) to 11 s (bands at 15 k-points) on 4 vCPUs (Intel Xeon), summing to 28 s.", "r²SCAN+SOC single point with band energies (9 atoms, 75 k-points, with a search for the band edges over many further k-points): 16 s on 16 vCPUs (AMD EPYC).", "Together these used 7.4 vCPU-minutes."]}}